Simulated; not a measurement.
{"formula": "PdPtAuB", "space_group": "R3m", "property": "relaxed structure and formation energy", "method": {"name": "r²SCAN", "program": "our DFT code", "known_error": "On alloys and other crystals with few anions or none in our tests, it missed measured formation enthalpies by 0.05 eV per atom and volumes by 1.5% on average. Its competing phases and elements may have used any of our builds. Put on one zero, their energies agreed within 0.13 meV per atom in nine of ten, but about one magnetic run in fifty ended in another state."}, "notes": ["A learned potential took the relaxation's first steps, and DFT finished it. No distortion of lower symmetry was looked for, except any that an order of spins or orbitals brings, so the crystal may be unstable against one.", "The values with spin–orbit coupling rest on a further run, with no atom moved. All the others leave it out. In our tests on six compounds, our DFT code and VASP differed by 0.01 eV per atom on average in the coupling's effect on the formation energy.", "The hull is built from a list of measured and predicted phases of these elements, in the same method. Most of those were relaxed by a learned potential and then loosely by DFT, which in a few left the potential's cell as it was.", "In our tests the cohesive energies of 22 transition metals missed by 0.4 eV per atom on average, and a compound carries its elements' errors in proportion.", "The states at the Fermi level are averaged over about 0.1 eV.", "Our list of phases has no other structure of this formula, so none was compared."], "structure": {"cell": {"a": 3.222, "c": 19.247}, "sites": [["Pd", "3a", 0, 0, 0], ["Pt", "3a", 0, 0, 0.2212], ["Au", "3a", 0, 0, 0.7765], ["B", "3a", 0, 0, 0.6042]], "relaxed_in": "r²SCAN", "before_relaxation": {"source": "a calculated one from the Alexandria database", "space_group": "R3m", "cell": {"a": 3.241, "c": 19.516}, "sites": [["Pd", "3a", 0, 0, 0], ["Pt", "3a", 0, 0, 0.2218], ["Au", "3a", 0, 0, 0.7769], ["B", "3a", 0, 0, 0.6048]]}}, "values": {"formation_energy_eV_per_atom": -0.164, "energy_above_hull_meV_per_atom": 71, "cohesive_energy_eV_per_atom": 5.01, "band_gap_eV": 0.0, "states_at_fermi_level_per_eV_per_atom": 0.24, "unenhanced_sommerfeld_coefficient_mJ_per_K2_per_mol_of_atoms": 0.58, "density_g_per_cm3": 14.66, "volume_Å3_per_atom": 14.42, "magnetic_order": "none", "formation_energy_with_spin_orbit_eV_per_atom": -0.145, "band_gap_with_spin_orbit_eV": 0.0, "states_at_fermi_level_with_spin_orbit_per_eV_per_atom": 0.25, "dimensions_of_bonding": 3, "is_polar": true, "nearest_neighbours_Å": {"Pt–B": 2.09, "Pd–B": 2.22, "Pd–Au": 2.82}, "neighbours": {"Pd": "3 B at 2.22 Å, 3 Au at 2.82 Å and 3 Pt at 2.85 Å", "Pt": "3 B at 2.09 Å, 3 Au at 2.84 Å and 3 Pd at 2.85 Å", "Au": "3 Pd at 2.82 Å, 3 Pt at 2.84 Å and 6 Au at 3.22 Å", "B": "3 Pt at 2.09 Å and 3 Pd at 2.22 Å [BPt₃Pd₃ octahedron, angles 83 to 101°]"}, "shortest_distances_of_other_pairs_Å": {"Pd–Pd": 3.22, "Pt–Pt": 3.22}, "lowest_mixture_of_other_formulas": [{"formula": "PdPtB", "space_group": "Pmn2_1", "share_of_atoms": 0.75, "formation_energy_eV_per_atom": -0.314, "structure_is_from": "Alexandria"}, {"formula": "Au", "share_of_atoms": 0.25}], "energy_above_that_mixture_meV_per_atom": 71}, "notes_on_the_results": {"notes": ["The formation energy is relative to fcc Pd (ferromagnetic in r²SCAN, unlike the real metal; the moments lower that metal by about 10 meV per Pd atom), fcc Pt, fcc Au and α-rhombohedral B.", "No lower state came from starting with parallel spins."]}, "run_times": {"relaxation_and_ground_state": ["The learned potential PET-MAD, first guess at the structure, which DFT may not use (4 atoms): 13 s on 4 vCPUs (Intel Xeon).", "Our DFT code, r²SCAN single point, 4 runs (4 atoms): from 7 s (578 k-points, light settings) to 9 s (578 k-points, spin-polarised, light settings) on 4 vCPUs (AMD EPYC), summing to 33 s.", "Our DFT code, r²SCAN relaxation (4 atoms, 722 k-points, 6 steps): 17 s on 4 vCPUs (AMD EPYC).", "Our DFT code, r²SCAN relaxation (4 atoms, 4,096 k-points, 7 steps): 10 s on 16 vCPUs (AMD EPYC).", "Our DFT code, r²SCAN single point with band energies (4 atoms, 800 k-points, bands at 396 k-points): 20 s on 4 vCPUs (AMD EPYC).", "Our DFT code, r²SCAN single point with density of states (4 atoms, 2,700 k-points): 22 s on 4 vCPUs (AMD EPYC).", "Our DFT code, r²SCAN+SOC single point with density of states (4 atoms, 2,700 k-points): 16 s on 16 vCPUs (AMD EPYC).", "Together these used 14 vCPU-minutes."]}}